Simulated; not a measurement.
{"formula": "ScAl2", "space_group": "Fd-3m", "property": "relaxed structure and ground state", "method": {"name": "rev-vdW-DF2", "program": "VASP 6.6.1", "in_general": "The crystal is relaxed with density functional theory in VASP, a plane-wave PAW code, using rev-vdW-DF2, a nonlocal van der Waals functional, with spin. DFT starts from a learned potential's guess (PET-MAD or PET-OMat) where that lies near the starting structure, and from the starting structure too where the guess goes far. A few collinear magnetic orders are tried wherever a moment survives, and the relaxation keeps the starting symmetry unless such an order lowers it. All this is at 0 K, for perfectly ordered crystals, without zero-point energy, spin–orbit coupling or a Hubbard U. VASP gives the energies, forces and stresses, and our own optimiser moves the atoms and the cell, with the stress corrected for the finite cutoff."}, "structure": {"origin_choice": 2, "cell": {"a": 7.554}, "sites": [["Sc", "8a", 0.125, 0.125, 0.125], ["Al", "16d", 0.5, 0.5, 0.5]], "relaxed_in": "rev-vdW-DF2", "starting_structure": "a calculated one from the Materials Project", "before_relaxation": {"space_group": "Fd-3m", "origin_choice": 2, "cell": {"a": 7.555}, "sites": [["Sc", "8a", 0.125, 0.125, 0.125], ["Al", "16d", 0.5, 0.5, 0.5]]}}, "values": {"volume_Å3_per_atom": 17.96, "density_g_per_cm3": 3.05, "formation_energy_eV_per_atom": -0.495, "band_gap_eV": 0.0, "magnetic_order": "none"}, "notes_on_the_results": {"notes": ["Relaxed ScAl₂: space group Fd-3m, 6 atoms in the primitive cell, 17.96 Å³ per atom, 3.05 g/cm³", "Neighbours: Sc has 12 Al at 3.13 Å and 4 Sc at 3.27 Å. Al has 6 Al at 2.67 Å and 6 Sc at 3.13 Å [icosahedron].", "Formation energy: −0.495 eV per atom, from hcp Sc (space group P6_3/mmc) and fcc Al (space group Fm-3m).", "Magnetism: no moments. No lower state came from starting with parallel spins.", "Band gap (rev-vdW-DF2): none, so it is a metal. The density of states at the Fermi level, averaged over about 0.1 eV, is 0.63 per eV per atom."]}, "run_times": {"this_calculation": ["VASP, rev-vdW-DF2 single point, 4 runs (6 atoms): from 14 s (6×6×6 k-mesh, light settings) to 1.7 min (4×4×4 k-mesh, spin-polarised, light settings) on 16 vCPUs, summing to 3.5 min.", "The learned potential PET-OMat, finite-difference Hessian to precondition DFT's relaxation (6 atoms): 10 s on 4 vCPUs (AMD EPYC).", "VASP, rev-vdW-DF2 relaxation (6 atoms, 6×6×6 k-mesh, 3 steps): 42 s on 16 vCPUs (AMD EPYC).", "VASP, rev-vdW-DF2 single point with band energies (6 atoms, 432 k-points, bands at 45 k-points): 77 s on 16 vCPUs (AMD EPYC).", "Together these used 89 vCPU-minutes."]}}